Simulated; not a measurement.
{"series": "Responses to fields and strains: ZrO2 with n Ba on cation sites and n W on cation sites, in a cell of 32 formula units, stress-free", "what_changes": "the number n", "about": "These values are gathered from the members' own records, and the series may have further members that aren't given here. A pair of members is compared in the methods that have both. The methods disagree on it if two put it in opposite orders, each by more than any stated margin, and it's otherwise too close to tell if one is within that margin. Signs are counted likewise. A percentage is null where the mean size is within the margin. Agreement between methods doesn't show that they're right.", "quantities": [{"quantity": "the polar phase's mean static permittivity", "methods_and_checks": ["DFT, for one domain at 0 K, from structures that the learned potential PET-MAD proposed. Each functional has its own relaxations. Against measurements, the static permittivity of stress-free cells in r²SCAN+rVV10 had errors of −31 to +145% (8 values) in HfO2 and its alloys and −11 to +27% (6 values) in ZrO2 and its alloys."], "members": [{"member": "n = 0 (Zr32O64)", "r²SCAN+rVV10": 25.0, "r²SCAN": 25.8, "PBEsol": 26.4, "LDA": 24.5, "HSE06": 24.8}, {"member": "n = 1 (Zr30BaWO64)", "r²SCAN+rVV10": 27.6, "r²SCAN": 29.7, "PBEsol": 28.9, "LDA": 26.6, "HSE06": 28.7}, {"member": "n = 2 (Zr28Ba2W2O64)", "note": "In r²SCAN and HSE06 the polar cell lies 25 to 26% of the way from the pure phase to the tetragonal phase, so its piezoelectric constants can be far from an undistorted one's. The polar phase's ions don't respond linearly to fields of ±1 MV/cm in r²SCAN+rVV10, so its linear values may hold only for much smaller ones.", "r²SCAN+rVV10": 37.4, "r²SCAN": 55.2, "PBEsol": 34.5, "LDA": 30.0, "HSE06": 43.3}], "agreement": {"margin": 0.3, "all methods": {"on_each_member's_sign": {"agree": 3, "disagree": 0}, "on_each_pair's_order": {"agree": 3, "disagree": 0}}, "r²SCAN against r²SCAN+rVV10": {"on_each_member's_sign": {"agree": 3, "disagree": 0}, "on_each_pair's_order": {"agree": 3, "disagree": 0}, "mean_difference": 6.9, "mean_absolute_difference_as_percent_of_the_mean_size": 23.0, "mean_absolute_difference_in_changes_between_members_as_percent_of_their_mean_size": 137.1}, "PBEsol against r²SCAN+rVV10": {"on_each_member's_sign": {"agree": 3, "disagree": 0}, "on_each_pair's_order": {"agree": 3, "disagree": 0}, "mean_difference": -0.0667, "mean_absolute_difference_as_percent_of_the_mean_size": 6.2, "mean_absolute_difference_in_changes_between_members_as_percent_of_their_mean_size": 34.7}, "LDA against r²SCAN+rVV10": {"on_each_member's_sign": {"agree": 3, "disagree": 0}, "on_each_pair's_order": {"agree": 3, "disagree": 0}, "mean_difference": -2.97, "mean_absolute_difference_as_percent_of_the_mean_size": 9.9, "mean_absolute_difference_in_changes_between_members_as_percent_of_their_mean_size": 55.6}, "HSE06 against r²SCAN+rVV10": {"on_each_member's_sign": {"agree": 3, "disagree": 0}, "on_each_pair's_order": {"agree": 3, "disagree": 0}, "mean_difference": 2.27, "mean_absolute_difference_as_percent_of_the_mean_size": 8.0, "mean_absolute_difference_in_changes_between_members_as_percent_of_their_mean_size": 49.2}}}, {"quantity": "the polar phase's e33, in C/m²", "methods_and_checks": ["DFT, for one domain at 0 K, from structures that the learned potential PET-MAD proposed. Each functional has its own relaxations. Signs are for an axis along the polarisation, as counted from the fluorite structure. This quantity wasn't checked against measurements in HfO2 or ZrO2."], "members": [{"member": "n = 0 (Zr32O64)", "r²SCAN+rVV10": -1.66, "r²SCAN": -1.48, "PBEsol": -1.56, "LDA": -1.78, "HSE06": -1.41}, {"member": "n = 1 (Zr30BaWO64)", "r²SCAN+rVV10": -2.11, "r²SCAN": -2.28, "PBEsol": -1.89, "LDA": -2.12, "HSE06": -1.93}, {"member": "n = 2 (Zr28Ba2W2O64)", "note": "In r²SCAN and HSE06 the polar cell lies 25 to 26% of the way from the pure phase to the tetragonal phase, so its piezoelectric constants can be far from an undistorted one's. The polar phase's ions don't respond linearly to fields of ±1 MV/cm in r²SCAN+rVV10, so its linear values may hold only for much smaller ones.", "r²SCAN+rVV10": -3.57, "r²SCAN": -4.76, "PBEsol": -2.64, "LDA": -2.45, "HSE06": -3.21}], "agreement": {"margin": 0.015, "all methods": {"on_each_member's_sign": {"agree": 3, "disagree": 0}, "on_each_pair's_order": {"agree": 3, "disagree": 0}}, "r²SCAN against r²SCAN+rVV10": {"on_each_member's_sign": {"agree": 3, "disagree": 0}, "on_each_pair's_order": {"agree": 3, "disagree": 0}, "mean_difference": -0.393, "mean_absolute_difference_as_percent_of_the_mean_size": 21.0, "mean_absolute_difference_in_changes_between_members_as_percent_of_their_mean_size": 71.7}, "PBEsol against r²SCAN+rVV10": {"on_each_member's_sign": {"agree": 3, "disagree": 0}, "on_each_pair's_order": {"agree": 3, "disagree": 0}, "mean_difference": 0.417, "mean_absolute_difference_as_percent_of_the_mean_size": 17.0, "mean_absolute_difference_in_changes_between_members_as_percent_of_their_mean_size": 43.5}, "LDA against r²SCAN+rVV10": {"on_each_member's_sign": {"agree": 3, "disagree": 0}, "on_each_pair's_order": {"agree": 3, "disagree": 0}, "mean_difference": 0.33, "mean_absolute_difference_as_percent_of_the_mean_size": 17.0, "mean_absolute_difference_in_changes_between_members_as_percent_of_their_mean_size": 64.9}, "HSE06 against r²SCAN+rVV10": {"on_each_member's_sign": {"agree": 3, "disagree": 0}, "on_each_pair's_order": {"agree": 3, "disagree": 0}, "mean_difference": 0.263, "mean_absolute_difference_as_percent_of_the_mean_size": 10.8, "mean_absolute_difference_in_changes_between_members_as_percent_of_their_mean_size": 9.4}}}, {"quantity": "the polar phase's d33 with its plane clamped, in pm/V", "methods_and_checks": ["DFT, for one domain at 0 K, from structures that the learned potential PET-MAD proposed. Each functional has its own relaxations. Signs are for an axis along the polarisation, as counted from the fluorite structure. This quantity wasn't checked against measurements in HfO2 or ZrO2."], "members": [{"member": "n = 0 (Zr32O64)", "r²SCAN+rVV10": -4.43, "r²SCAN": -3.9, "PBEsol": -4.29, "LDA": -4.76, "HSE06": -3.56}, {"member": "n = 1 (Zr30BaWO64)", "note": "Its own record lists a doubt. The polar phase's softest strain has a modulus of 78 GPa in r²SCAN+rVV10, 64 GPa in r²SCAN, 74 GPa in PBEsol, 81 GPa in LDA and 49 GPa in HSE06, so the constants d that involve it are uncertain.", "r²SCAN+rVV10": -6.35, "r²SCAN": -6.92, "PBEsol": -5.79, "LDA": -6.44, "HSE06": -5.6}, {"member": "n = 2 (Zr28Ba2W2O64)", "note": "In r²SCAN and HSE06 the polar cell lies 25 to 26% of the way from the pure phase to the tetragonal phase, so its piezoelectric constants can be far from an undistorted one's. The polar phase's softest strain has a modulus of 51 GPa in r²SCAN+rVV10, 37 GPa in r²SCAN, 47 GPa in PBEsol, 66 GPa in LDA and 31 GPa in HSE06, so the constants d that involve it are uncertain. The polar phase's ions don't respond linearly to fields of ±1 MV/cm in r²SCAN+rVV10, so its linear values may hold only for much smaller ones.", "r²SCAN+rVV10": -12.66, "r²SCAN": -18.64, "PBEsol": -8.68, "LDA": -8.15, "HSE06": -12.41}], "agreement": {"margin": 0.05, "all methods": {"on_each_member's_sign": {"agree": 3, "disagree": 0}, "on_each_pair's_order": {"agree": 3, "disagree": 0}}, "r²SCAN against r²SCAN+rVV10": {"on_each_member's_sign": {"agree": 3, "disagree": 0}, "on_each_pair's_order": {"agree": 3, "disagree": 0}, "mean_difference": -2.01, "mean_absolute_difference_as_percent_of_the_mean_size": 30.2, "mean_absolute_difference_in_changes_between_members_as_percent_of_their_mean_size": 79.1}, "PBEsol against r²SCAN+rVV10": {"on_each_member's_sign": {"agree": 3, "disagree": 0}, "on_each_pair's_order": {"agree": 3, "disagree": 0}, "mean_difference": 1.56, "mean_absolute_difference_as_percent_of_the_mean_size": 20.0, "mean_absolute_difference_in_changes_between_members_as_percent_of_their_mean_size": 46.7}, "LDA against r²SCAN+rVV10": {"on_each_member's_sign": {"agree": 3, "disagree": 0}, "on_each_pair's_order": {"agree": 3, "disagree": 0}, "mean_difference": 1.36, "mean_absolute_difference_as_percent_of_the_mean_size": 21.0, "mean_absolute_difference_in_changes_between_members_as_percent_of_their_mean_size": 58.8}, "HSE06 against r²SCAN+rVV10": {"on_each_member's_sign": {"agree": 3, "disagree": 0}, "on_each_pair's_order": {"agree": 3, "disagree": 0}, "mean_difference": 0.623, "mean_absolute_difference_as_percent_of_the_mean_size": 8.0, "mean_absolute_difference_in_changes_between_members_as_percent_of_their_mean_size": 7.5}}}, {"quantity": "the tetragonal phase's mean static permittivity", "methods_and_checks": ["DFT, for one domain at 0 K, from structures that the learned potential PET-MAD proposed. Each functional has its own relaxations. Against measurements, the static permittivity of stress-free cells in r²SCAN+rVV10 had errors of −31 to +145% (8 values) in HfO2 and its alloys and −11 to +27% (6 values) in ZrO2 and its alloys."], "members": [{"member": "n = 0 (Zr32O64)", "r²SCAN+rVV10": 48.7, "r²SCAN": 56.8, "PBEsol": 51.5, "LDA": 40.2, "HSE06": 52.3}, {"member": "n = 1 (Zr30BaWO64)", "note": "In r²SCAN the tetragonal cell has distorted with the cell's own period, and only 73% of the Hf and Zr that could have eight bonds keep them. That can halve its permittivity. The other methods are in a less distorted form.", "r²SCAN+rVV10": 49.6, "r²SCAN": 69.1, "PBEsol": 57.5, "LDA": 40.9}, {"member": "n = 2 (Zr28Ba2W2O64)", "note": "In every method the tetragonal cell has distorted with the cell's own period, and only 54 to 64% of the Hf and Zr that could have eight bonds keep them. That can halve its permittivity.", "r²SCAN+rVV10": 40.5, "r²SCAN": 41.0, "PBEsol": 42.7, "LDA": 41.5, "HSE06": 38.5}], "agreement": {"margin": 0.4, "all methods": {"on_each_member's_sign": {"agree": 3, "disagree": 0}, "on_each_pair's_order": {"agree": 1, "disagree": 2}}, "r²SCAN against r²SCAN+rVV10": {"on_each_member's_sign": {"agree": 3, "disagree": 0}, "on_each_pair's_order": {"agree": 3, "disagree": 0}, "mean_difference": 9.37, "mean_absolute_difference_as_percent_of_the_mean_size": 20.2, "mean_absolute_difference_in_changes_between_members_as_percent_of_their_mean_size": 208.8}, "PBEsol against r²SCAN+rVV10": {"on_each_member's_sign": {"agree": 3, "disagree": 0}, "on_each_pair's_order": {"agree": 3, "disagree": 0}, "mean_difference": 4.3, "mean_absolute_difference_as_percent_of_the_mean_size": 9.3, "mean_absolute_difference_in_changes_between_members_as_percent_of_their_mean_size": 62.6}, "LDA against r²SCAN+rVV10": {"on_each_member's_sign": {"agree": 3, "disagree": 0}, "on_each_pair's_order": {"agree": 1, "disagree": 2}, "mean_difference": -5.4, "mean_absolute_difference_as_percent_of_the_mean_size": 13.1, "mean_absolute_difference_in_changes_between_members_as_percent_of_their_mean_size": 106.6}, "HSE06 against r²SCAN+rVV10": {"on_each_member's_sign": {"agree": 2, "disagree": 0}, "on_each_pair's_order": {"agree": 1, "disagree": 0}, "mean_difference": 0.8, "mean_absolute_difference_as_percent_of_the_mean_size": 6.3, "mean_absolute_difference_in_changes_between_members_as_percent_of_their_mean_size": 68.3}}}, {"quantity": "the monoclinic phase's mean static permittivity", "methods_and_checks": ["DFT, for one domain at 0 K, from structures that the learned potential PET-MAD proposed. Each functional has its own relaxations. Against measurements, the static permittivity of stress-free cells in r²SCAN+rVV10 had errors of −31 to +145% (8 values) in HfO2 and its alloys and −11 to +27% (6 values) in ZrO2 and its alloys."], "members": [{"member": "n = 0 (Zr32O64)", "r²SCAN+rVV10": 19.8, "r²SCAN": 20.1, "PBEsol": 20.6, "LDA": 19.5, "HSE06": 19.2}, {"member": "n = 1 (Zr30BaWO64)", "r²SCAN+rVV10": 21.3, "r²SCAN": 21.9, "PBEsol": 22.2, "LDA": 20.8, "HSE06": 22.4}, {"member": "n = 2 (Zr28Ba2W2O64)", "r²SCAN+rVV10": 24.1, "r²SCAN": 24.5, "PBEsol": 25.0, "LDA": 23.9, "HSE06": 23.9}], "agreement": {"margin": 0.2, "all methods": {"on_each_member's_sign": {"agree": 3, "disagree": 0}, "on_each_pair's_order": {"agree": 3, "disagree": 0}}, "r²SCAN against r²SCAN+rVV10": {"on_each_member's_sign": {"agree": 3, "disagree": 0}, "on_each_pair's_order": {"agree": 3, "disagree": 0}, "mean_difference": 0.433, "mean_absolute_difference_as_percent_of_the_mean_size": 2.0, "mean_absolute_difference_in_changes_between_members_as_percent_of_their_mean_size": 7.0}, "PBEsol against r²SCAN+rVV10": {"on_each_member's_sign": {"agree": 3, "disagree": 0}, "on_each_pair's_order": {"agree": 3, "disagree": 0}, "mean_difference": 0.867, "mean_absolute_difference_as_percent_of_the_mean_size": 4.0, "mean_absolute_difference_in_changes_between_members_as_percent_of_their_mean_size": 2.3}, "LDA against r²SCAN+rVV10": {"on_each_member's_sign": {"agree": 3, "disagree": 0}, "on_each_pair's_order": {"agree": 3, "disagree": 0}, "mean_difference": -0.333, "mean_absolute_difference_as_percent_of_the_mean_size": 1.5, "mean_absolute_difference_in_changes_between_members_as_percent_of_their_mean_size": 7.0}, "HSE06 against r²SCAN+rVV10": {"on_each_member's_sign": {"agree": 3, "disagree": 0}, "on_each_pair's_order": {"agree": 3, "disagree": 0}, "mean_difference": 0.1, "mean_absolute_difference_as_percent_of_the_mean_size": 2.9, "mean_absolute_difference_in_changes_between_members_as_percent_of_their_mean_size": 39.5}}}]}